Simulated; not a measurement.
{"formula": "AcCr(PO4)2", "space_group": "P-3", "property": "magnetic ground state among collinear orders", "method": {"name": "r²SCAN+U (U = 1 eV on Cr)", "program": "dft", "known_error": "On oxides and halides with a U in our tests, it told rightly whether a magnet has a net moment or is an antiferromagnet in 158 of 184, missed measured ordered moments by 0.3 μB on average, and gave an order to 10 of 11 that really have none."}, "notes": ["The moments are spins alone, and a site's is that within a sphere whose radius is about 0.4 of its atom's shortest bond.", "The values with spin–orbit coupling rest on a further run, with no atom moved and the spins started along c. All the others leave it out.", "In our tests on oxides, the gap in r²SCAN with a U missed measured ones by 0.5 eV on average, and was about as often too wide as too narrow."], "caution": "Some of these results are doubtful; see the notes after them.", "structure": {"cell": {"a": 4.909, "c": 7.107}, "sites": [["Cr", "1a", 0, 0, 0], ["Ac", "1b", 0, 0, 0.5], ["P", "2d", "1/3", "2/3", 0.2375], ["O", "2d", "1/3", "2/3", 0.4545], ["O", "6g", 0.0735, 0.3391, 0.1759]], "relaxed_in": "r²SCAN+U (U = 1 eV on Cr)", "starting_structure": "a calculated one from the Alexandria database"}, "values": {"magnetic_order": "ferromagnetic", "kind_of_order_is_decided_in_this_method": false, "net_moment_μB_per_formula_unit": 3.0, "magnetisation_T": 0.24, "site_moments_μB": {"Cr": 2.43}, "with_spin_orbit": {"sizes_of_spin_moments_μB": {"Cr": 2.43}, "net_spin_moment_μB_per_formula_unit": 3.0}, "without_it_on_the_same_k_points": {"sizes_of_spin_moments_μB": {"Cr": 2.43}, "net_spin_moment_μB_per_formula_unit": 3.0}, "list_of_orders": [{"order": "spins opposed in none of the Cr–Cr pairs at 4.91 Å and all at 7.11 Å", "energy_meV_per_magnetic_atom": 0.0}, {"order": "parallel spins", "energy_meV_per_magnetic_atom": 0}, {"order": "spins opposed in 2/3 of the Cr–Cr pairs at 4.91 Å and all at 7.11 Å", "energy_meV_per_magnetic_atom": 0.2}, {"order": "spins opposed in 2/3 of the Cr–Cr pairs at 4.91 Å and none at 7.11 Å", "energy_meV_per_magnetic_atom": 0.2}]}, "ground_state": {"method": "r²SCAN+U", "program": "dft", "energy_above_hull_meV_per_atom": 0}, "notes_on_the_results": {"notes": ["By their coarse meshes of k-points, the list's energies can be several meV off.", "The lowest orders that were compared lie within 1 meV per magnetic atom of each other, so in this method the crystal would order only below about 10 K, if at all, unless other pairs of spins couple more strongly.", "The magnetic order is undecided, since the lowest states are too close to rank with confidence. One of them has opposed spins and no net moment, and the values are for another.", "This is the lowest state found from five collinear starts. The list's distances and energies, per Cr, are from rougher runs with fewer k-points, on the structure relaxed from parallel spins. With the full k-points, and relaxed only where that promised a gain, the best other state lies within 0.1 meV per Cr of it. The gap depends on the order: in r²SCAN+U and on the same k-points, another state, with opposed spins and no net moment, has a gap that is 0.12 eV wider. The list leaves out the state without moments, which lies at +3651."]}}